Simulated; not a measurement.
{"film": "Mo", "face": "Mo(110)", "precursor": "MoOF4", "co_reactants": ["CH3CH(CH3)OH"], "about": "A calculated cycle of thermal atomic layer deposition (ALD), in growth on one face of the film itself, so it says nothing of nucleation on another material. Its values are calculated, and use a measurement only where they say so. The precursor and the process may never have been tried, and volatility wasn't calculated. * marks an adsorbed species, (g) a gas and (s) a solid. Formulas show which atoms are joined, and no multiple bonds.", "caveat": "In rev-vdW-DF2's tests of this slab with Cl, CO and an adatom, a finer k-mesh than the energies' moved an energy of adsorption by up to 0.03 eV (1.5%), a wider cell (where the site was the same) by 0.02 eV (0.8%), and more held layers by 0.02 eV (0.9%), where the percentages are of those energies' mean size.", "series": ["Thermal ALD on Mo(110) with CH3CH(CH3)OH, in which the metal's precursor changes", "Thermal ALD on Mo(110) from MoOF4, in which the co-reactant changes", "Thermal ALD from MoOF4 and CH3CH(CH3)OH, in which the film or its face changes"], "conditions": "MoOF4 at 10 Pa for 2 s, then CH3CH(CH3)OH at 100 Pa for 10 s, each followed by 5 s in vacuum.", "method": {"slab": "The slab was cut from the crystal at rev-vdW-DF2's lattice (a = 3.149 Å), and is 6.7 Å thick, with its lowest 50% of atoms held.", "dft": "Plane-wave PAW DFT in our DFT code. Each adsorbed fragment and each step was calculated alone on a slab about 11 to 14 Å wide. Learned potentials proposed poses and paths, and rev-vdW-DF2 gave the structures and the adsorbates' harmonic vibrations. r²SCAN+rVV10, optB88-vdW and RPBE are single points on those. optB88-vdW is close kin to rev-vdW-DF2, so their agreement shows little. RPBE has no dispersion, and can leave a molecule unbound on those structures, which acts as a false barrier to its landing, so its kinetics means little for bulky precursors.", "network": "The steps were listed by rule: the loss of each ligand, the scissions of small fragments, chosen transfers of H and of ligands, and the ways to volatile products. A step outside that list may be faster. A metal complex or silane that any of our cycles doses is taken only in the pose in which it lands, even where a step makes it on the face. Some have a form that is lower by 0.2 to about 2 eV, so such a step can be far too slow. A larger ligand breaks down only by the one or two routes that a rough search with the learned potential PET-MAD found easiest, and takes H in one order. That choice matters: for one Ru precursor, adding other cycles' carbon fragments cut the growth 7 to 600 times, and the precursor's own deposition thousands of times.", "rates": "Harmonic transition-state theory, on the adsorbates' own modes less a saddle's lowest, with those under 50 cm⁻¹ raised to that, and ideal gases with their full entropy. There's no tunnelling, and equivalent paths count once. Diffusion and a molecule's landing in its adsorbed state are assumed to have no barrier. An atom joins or leaves a solid, with no barrier, as a bare adatom. On a flat face a lone one usually lies well above the solid, so the last ligand may leave more easily at a real step or island. A metal atom can also do so with one of the face's O, as at a kink, and in a further run with one halogen. Either can give etching, which may or may not be real. Where DFT's layers of a compound film's own elements, or of Al or Zn, gather into islands, atoms also pass straight between those and the solids, which can speed etching as well as growth, though a step's values are a lone adatom's. Other atoms first have to leave theirs.", "simulation": "Our own mean-field rate equations, with 15 sites a nm² and nothing fitted to measurements, ran from the clean face for up to 100 cycles. Residues can go on building up for thousands, so even a growth that isn't marked as still changing may later fall, or stop. By-products never return, one with a metal, Si or B but no C or H leaves no faster than its vapour pressure in that functional allows (where it isn't also a reactant, and the calculated solids and 100 Pa of O2 can make it up; RPBE's is often many powers of ten above the others', and can give false etching), and the face keeps its structure. In a cycle, residues stay on top and block the face, and a solid that their chemical potentials favour is only noted. The precursor was also run by itself, on the steps that all its cycles on this face share, and once more with its metal's carbides, nitrides, oxides and phosphides free to grow and one atomic layer of the film within reach. Any carbon of its own can also become graphite, with no barrier, in a third such run, and in no other. In those three its own O, and its N except on a nitride, are crowded as its other fragments are. No other solid has a surface of its own, so the model can miss the growth of an oxide that ends a real window. The cycles ended sooner only where they repeated exactly, or were very slow to integrate. Any others are marked as still changing if their deposit varied by over 5% plus 0.005 atoms a nm² in the last 30, unless they swing. A swing's mean can depend on the time steps. Bare foreign adatoms that are under 1e-20 a site name no solid, unless the face also holds islands of them, or bare carbon chains.", "crowding": "A fragment's binding weakens as in DFT's layers of it, or of one with the same two or more atoms other than H, and steeply beyond the densest, which a small cell can make too sharp for a large ligand. Any other, and NH3, is raised by the layer's spreading pressure times its van der Waals footprint, and if it's volatile by at most its binding. Any attraction in DFT's layers is left out, unless single atoms gather into islands. A gas with a calculated vapour pressure counts as volatile above 1e-4 Pa, a sharp switch that can itself start or stop the growth. Only this cycle's own layers lend their curves, so another cycle on this face may crowd the same fragment differently. A molecule that may lie on top of the layer takes almost no room, so one that evaporates slowly can pile up past a layer. A metal complex's saddle is raised as its reactants are, and any other by the mean of its two sides. There are no hydrogen bonds between unlike species, so NH3 and H2O are hindered too much. In 5678 of our rev-vdW-DF2 calculations of a fragment or a saddle in a layer of another, made after this rule was chosen, the mean rise was 0.52 eV, and 0.80 eV by this rule, whose mean error was 0.50 eV (77% of the rises' mean size). 40% of those layers were of O, CO, Cl or F, and 75% on pure metals. A full layer can jam, since a step's products need their whole size in it, which can give a false lack of growth. Growth can be very sensitive to those sizes: making one residue 7% smaller cut one cycle's a hundredfold, and giving fragments that differ only in H their own sizes, in place of one, moved some onsets by over 200 K, in several functionals alike. The model also assumes that H crowds only H, that bare metal atoms crowd only each other, that a co-reactant's own O, N, halogen, Si, B, Al or Zn species crowd only each other (but for O beside a halide or oxide precursor), and that all the rest crowd each other. In DFT's layers those groups do crowd each other. The assumption stands in for a real layer's defects and for reactions on top of it, so the groups' amounts can add up to more than a real face holds. One further run has a single group. Where a layer was calculated in two cells, and its lone fragment binds more strongly in the wider one than in the narrower, that gain is left out, as is any smaller repulsion."}, "checks_against_measurements": ["This model missed our pass mark against published processes (70% of each outcome right, and temperatures within 50 K, better than guessing their median and 75% in order). So did an earlier version, whose cases guided its changes. It ran at its own doses, on flat faces, and is fitted to no case, but wasn't built blind to any. Growth counted, self-limited or not, at any temperature that the paper tried, unless one foreign solid stayed favoured. The figures are rev-vdW-DF2's. Its new cases are too few for a pass. Of 6 processes that grew the metal, it grew it in 3, but all of those are just old cases with one more dose. In 6 that grew an oxide or a nitride, it grew no metal, but nothing else either. For 7 precursors, its temperatures of decomposition were a mean 219 K from the published ones (42% of the absolute temperature; +162 K with its sign), or 120 K (23%; +40 K) if their carbon can become graphite, against 85 K for guessing their median. Many of the published ones are only upper bounds, and one is disputed. On the old cases, which are no test of the changes, it grew the metal in 19 of the 24 that did (RPBE in 4, and rev-vdW-DF2 in 2 if every adsorbate crowds every other), and wrongly in 3 of the 11 that didn't. It was off by 78 K (16%; +58 K) in 18 lowest reported temperatures of growth, against 47 K for guessing, and by 267 K (50%; +255 K) in 8 of decomposition, or 126 K (24%; +37 K) with graphite, against 86 K. Temperatures outside 50 to 650 °C count as those ends, and without graphite 9 of the 15 precursors didn't decompose below 650 °C. Most of the processes that grew the metal burn the ligands of Ru, Rh or Ir, and none confirms the model's growth from a chloride, or of a silicide or an aluminide.", "Against the tabulated enthalpies of 26 whole reactions of 12 precursors (halides, carbonyls and RuO₄), for each molecule of precursor, the mean absolute error was 1.57 eV (47% of the mean size) in rev-vdW-DF2, 1.59 (47%) in r²SCAN+rVV10, 1.94 (57%) in optB88-vdW and 1.76 (52%) in RPBE. Every one was too far uphill in every method, so the methods' spread doesn't show this error. VASP repeated three of them in all but RPBE, and was a further 0.05 to 0.36 eV uphill (2% to 13% of the error). In rev-vdW-DF2, 93 differences between them of over 0.3 eV (5.1 on average) were 15% off, and 95% had the right sign. So rev-vdW-DF2 missed our pass mark (0.5 eV and 15%). For 3 that burn two precursors' ligands, the mean absolute error was 5.53 eV (8.9% of the mean size) in rev-vdW-DF2, 4.46 (7.1%) in r²SCAN+rVV10, 5.67 (9.1%) in optB88-vdW and 4.88 (7.8%) in RPBE. So rev-vdW-DF2 missed our pass mark (the same).", "Against 15 barriers of small molecules on Ru, Rh, Ir and NiAl, derived from measurements (three are those of functionals that match molecular beams, one of them RPBE), the mean absolute error was 0.41 eV (46% of the mean size) in rev-vdW-DF2, 0.50 (55%) in r²SCAN+rVV10, 0.35 (39%) in optB88-vdW and 0.16 (18%) in RPBE. On average rev-vdW-DF2 put the 7 from the gas 0.56 eV (77%) too low, the 5 splittings on the surface 0.29 eV (31%) too low and the 3 recombinations 0.28 eV (22%) too high. In rev-vdW-DF2, 29 differences between them of over 0.2 eV (0.87 on average) were 58% off, and 86% had the right sign. So rev-vdW-DF2 missed our pass mark (0.2 eV and 25%, with differences under 50% off and 85% right in sign). RPBE met it. Trends between faces are barely tested. No measured case had a halogen, a precursor or a large ligand, or was on Mo or a silicide.", "Against 9 binding energies of H, O and small molecules on Ru, Rh and Ir, derived from measurements, the mean absolute error was 0.33 eV (29% of the mean size) in rev-vdW-DF2, 0.49 (43%) in r²SCAN+rVV10, 0.33 (29%) in optB88-vdW and 0.29 (25%) in RPBE. In rev-vdW-DF2, all of them were too strong. RPBE's error is mostly that of NH₃ and two alkanes, which it binds too weakly or not at all. In rev-vdW-DF2, 7 differences between them of over 0.2 eV (0.61 on average) were 25% off, and 100% had the right sign. So rev-vdW-DF2 missed our pass mark (0.2 eV and 25%, with differences under 50% off and 85% right in sign). Trends between faces are barely tested. No measured case had a halogen, a precursor or a large ligand, or was on Mo or a compound."], "this_network": {"fragments": 83, "steps": {"with a saddle": 143, "with no saddle on their lowest proposed path": 3, "with an estimated top": 3, "dropped, since a fragment of theirs falls apart by itself": 1}, "layers": 11}, "how_steps_are_given": "Each functional's list is the reaction energy and the barrier (electronic, in eV), and log10 of the rate constant per second at 200, 300 and 400 °C. All are for the bare face, and count from reactants that lie apart, so crowding changes them. A rate is the constant times each reactant's coverage, and a landing's is for one site at its dose's pressure. The bonds and the prefactor are rev-vdW-DF2's, and the prefactor goes with the electronic barrier at 300 °C. The lists of fastest steps rank only scissions, chosen transfers and desorption, and not additions or most other reverse steps, which may be faster.", "cycle": {"simulation": "rev-vdW-DF2's at 400 °C", "outcome": "no growth of Mo, with solid MoO2 favoured", "route": "A closed route for one unit of film, which doesn't run at any useful rate. It's pieced together from the commonest steps in any of that simulation's cycles, with a preference for taking up a co-reactant and for ordinary by-products.", "net": {"reaction": "MoOF4(g) + 5/3 CH3CH(CH3)OH(g) → Mo(s) + 3/2 CH3C(CH3)O(g) + 1/2 CO2(g) + 1/6 H2O(g) + 4 HF(g)", "electronic energy, and free energy at 200, 300 and 400 °C with each gas at 1 bar, in eV": {"rev-vdW-DF2": [2.99, 0.37, -0.14, -0.64], "r²SCAN+rVV10": [3.3, 0.67, 0.17, -0.33], "optB88-vdW": [3.27, 0.64, 0.14, -0.36], "RPBE": [2.72, 0.1, -0.4, -0.91]}, "agreement": "The functionals disagree on the sign at 300 °C, where they differ by up to 0.57 eV, or 268% of its mean size.", "by_other_methods": {"about": "Enthalpy at 298 K, partly from measurement. The gases and the solid's free atoms are in each method, in Gaussians, with rev-vdW-DF2's vibrations. The atoms condense by their elements' measured enthalpies of sublimation (CRC Handbook, 2000), and a compound forms from its elements in rev-vdW-DF2. It has no spin–orbit coupling, whose lowering of a heavy atom would put deposition further downhill. No rate or simulation uses it. Against the tabulated enthalpies of 12 reductions of gaseous halides and oxides by H₂, the mean absolute error was 0.46 eV (20% of the mean size) in ωB97M-V, 0.55 (23%) in ωB97M(2) and 0.35 (15%) in CCSD(T). So ωB97M-V missed our pass mark (0.5 eV and 15%). On the 26 reactions by which the slabs' methods were checked, the mean absolute error was 0.72 eV (21% of the mean size) in ωB97M-V, 0.85 (25%) in ωB97M(2) and 0.32 (9.4%) in CCSD(T). On the 3 that burn ligands, the mean absolute error was 1.68 eV (2.7% of the mean size) in ωB97M-V, 1.68 (2.7%) in ωB97M(2) and 0.32 (2.1%) in CCSD(T) (on the 1 that gave a value). No scored case had Rh or Ir.", "enthalpy_at_25_°C_eV": {"CCSD(T)": 0.96, "ωB97M-V": 1.03, "ωB97M(2)": 1.61}}}, "doses": [{"dose": "MoOF4", "sum": "MoOF4(g) → Mo(s) + 4 F* + O*", "steps": [{"step": "MoOF4(g) → MoOF4*", "rev-vdW-DF2": [-3.61, 0.0, 3.8, 3.7, 3.7], "r²SCAN+rVV10": [-4.19, 0.0, 3.8, 3.7, 3.7], "optB88-vdW": [-3.7, 0.0, 3.8, 3.7, 3.7], "RPBE": [-2.01, 0.0, 3.8, 3.7, 3.7]}, {"step": "MoOF4* → MoOF3* + F*, with no saddle by assumption", "note": "Many starts of MoOF4* fell apart as they relaxed on the learned potential PET-MAD, so the simulation lets it split and rejoin with no saddle, beside any path that has one. DFT didn't test that.", "reaction_energy_eV": {"rev-vdW-DF2": -0.59, "r²SCAN+rVV10": -0.57, "optB88-vdW": -0.61, "RPBE": -0.79}}, {"step": "MoOF3* → MoOF2* + F*", "rev-vdW-DF2": [-0.16, 0.44, 8.0, 8.8, 9.4], "r²SCAN+rVV10": [-0.23, 0.38, 8.7, 9.4, 9.9], "optB88-vdW": [-0.16, 0.41, 8.3, 9.1, 9.6], "RPBE": [0.0, 0.64, 5.9, 7.0, 7.9], "bonds_at_the_saddle": "Mo–F 2.38 Å", "log10_prefactor": 12.7}, {"step": "MoOF2* → MoOF* + F*", "rev-vdW-DF2": [-0.32, 0.49, 7.6, 8.5, 9.1], "r²SCAN+rVV10": [-0.36, 0.48, 7.7, 8.6, 9.2], "optB88-vdW": [-0.32, 0.47, 7.8, 8.6, 9.2], "RPBE": [-0.27, 0.53, 7.1, 8.1, 8.8], "bonds_at_the_saddle": "Mo–F 2.51 Å", "log10_prefactor": 12.8}, {"step": "MoOF* → MoF* + O*", "rev-vdW-DF2": [-0.1, 0.67, 5.5, 6.8, 7.6], "r²SCAN+rVV10": [-0.15, 0.67, 5.6, 6.8, 7.7], "optB88-vdW": [-0.11, 0.65, 5.8, 7.0, 7.9], "RPBE": [-0.21, 0.56, 6.7, 7.7, 8.5], "bonds_at_the_saddle": "Mo–O 3.62 Å", "log10_prefactor": 12.7}, {"step": "MoF* → Mo* + F*", "rev-vdW-DF2": [0.16, 0.58, 6.5, 7.6, 8.3], "r²SCAN+rVV10": [0.12, 0.62, 6.1, 7.2, 8.0], "optB88-vdW": [0.13, 0.55, 6.8, 7.8, 8.5], "RPBE": [0.41, 0.72, 5.0, 6.3, 7.3], "bonds_at_the_saddle": "Mo–F 2.80 Å", "log10_prefactor": 12.7}, {"step": "Mo* → Mo(s)", "reaction_energy_eV": {"rev-vdW-DF2": -1.12, "r²SCAN+rVV10": -1.18, "optB88-vdW": -1.03, "RPBE": -0.99}}]}, {"dose": "CH3CH(CH3)OH", "sum": "5/3 CH3CH(CH3)OH(g) + 4 F* + O* → 3/2 CH3C(CH3)O(g) + 1/2 CO2(g) + 1/6 H2O(g) + 4 HF(g)", "steps": [{"step": "CH3CH(CH3)OH(g) → CH3CH(CH3)OH*", "times": "5/3", "rev-vdW-DF2": [-1.03, 0.0, 5.0, 5.0, 4.9], "r²SCAN+rVV10": [-1.19, 0.0, 5.0, 5.0, 4.9], "optB88-vdW": [-1.08, 0.0, 5.0, 5.0, 4.9], "RPBE": [-0.13, 0.0, 2.0, 1.9, 1.9]}, {"step": "CH3CH(CH3)OH* → CH3CH(CH3)O* + H*", "times": "5/3", "rev-vdW-DF2": [-1.58, 0.28, 11.7, 12.0, 12.1], "r²SCAN+rVV10": [-1.7, 0.29, 11.6, 11.9, 12.1], "optB88-vdW": [-1.6, 0.3, 11.5, 11.8, 12.0], "RPBE": [-1.34, 0.37, 10.8, 11.2, 11.5], "bonds_at_the_saddle": "O–H 1.18 Å", "log10_prefactor": 14.4}, {"step": "CH3CH(CH3)O* → CH3C(CH3)O* + H*", "times": "5/3", "rev-vdW-DF2": [0.02, 0.81, 5.9, 7.1, 8.0], "r²SCAN+rVV10": [-0.02, 0.83, 5.6, 6.9, 7.8], "optB88-vdW": [0.09, 0.9, 4.9, 6.2, 7.3], "RPBE": [0.21, 0.97, 4.2, 5.7, 6.8], "bonds_at_the_saddle": "C–H 1.57 Å", "log10_prefactor": 14.2}, {"step": "CH3C(CH3)O* → CH3C(CH3)O(g)", "times": "3/2", "rev-vdW-DF2": [1.91, 1.91, -1.8, 1.7, 4.1], "r²SCAN+rVV10": [2.15, 2.15, -4.3, -0.3, 2.4], "optB88-vdW": [1.95, 1.95, -2.1, 1.4, 3.9], "RPBE": [0.7, 0.7, 11.2, 12.4, 13.1], "log10_prefactor": 18.6}, {"step": "CH3C(CH3)O* + O* → CH3C(CH2)O* + OH*", "times": "1/6", "rev-vdW-DF2": [0.45, 1.32, 0.1, 2.4, 3.9], "r²SCAN+rVV10": [0.44, 1.34, -0.1, 2.1, 3.7], "optB88-vdW": [0.55, 1.44, -1.2, 1.2, 3.0], "RPBE": [0.55, 1.42, -1.0, 1.4, 3.1], "bonds_at_the_saddle": "C–H 1.54 Å, H–O 1.18 Å", "log10_prefactor": 13.9}, {"step": "CH3C(CH2)O* → CH3CO* + CH2*", "times": "1/6", "rev-vdW-DF2": [-0.19, 0.69, 6.4, 7.6, 8.4], "r²SCAN+rVV10": [-0.3, 0.72, 6.1, 7.3, 8.2], "optB88-vdW": [-0.15, 0.69, 6.4, 7.6, 8.4], "RPBE": [-0.16, 0.62, 7.1, 8.2, 8.9], "bonds_at_the_saddle": "C–C 2.03 Å", "log10_prefactor": 13.6}, {"step": "CH3CO* → CO* + CH3*", "times": "1/6", "rev-vdW-DF2": [0.0, 1.37, -0.5, 1.9, 3.6], "r²SCAN+rVV10": [-0.08, 1.42, -1.1, 1.5, 3.3], "optB88-vdW": [0.05, 1.39, -0.7, 1.8, 3.5], "RPBE": [-0.04, 1.39, -0.7, 1.8, 3.5], "bonds_at_the_saddle": "C–C 2.18 Å", "log10_prefactor": 14.0}, {"step": "CH3* + O* → CH2* + OH*", "times": "1/6", "rev-vdW-DF2": [0.88, 1.38, -0.5, 1.8, 3.5], "r²SCAN+rVV10": [0.85, 1.44, -1.2, 1.3, 3.1], "optB88-vdW": [0.91, 1.45, -1.3, 1.2, 3.0], "RPBE": [0.91, 1.44, -1.2, 1.3, 3.1], "bonds_at_the_saddle": "C–H 1.57 Å, H–O 1.21 Å", "log10_prefactor": 14.0}, {"step": "2 OH* → H2O* + O*", "times": "1/6", "rev-vdW-DF2": [0.32, 0.55, 8.0, 8.9, 9.5], "r²SCAN+rVV10": [0.41, 0.61, 7.4, 8.4, 9.1], "optB88-vdW": [0.34, 0.58, 7.7, 8.6, 9.2], "RPBE": [0.06, 0.52, 8.4, 9.2, 9.7], "bonds_at_the_saddle": "O–H 1.19 Å, H–O 1.23 Å", "log10_prefactor": 13.7}, {"step": "CH2* + O* → HCHO*", "times": "1/3", "rev-vdW-DF2": [1.52, 1.94, -8.6, -4.9, -2.4], "r²SCAN+rVV10": [1.65, 2.12, -10.6, -6.6, -3.8], "optB88-vdW": [1.54, 1.93, -8.5, -4.9, -2.3], "RPBE": [1.5, 1.92, -8.4, -4.8, -2.3], "bonds_at_the_saddle": "C–O 1.90 Å", "log10_prefactor": 12.1}, {"step": "HCHO* → HCO* + H*", "times": "1/3", "rev-vdW-DF2": [-0.46, 0.41, 9.9, 10.5, 10.9], "r²SCAN+rVV10": [-0.49, 0.43, 9.7, 10.3, 10.8], "optB88-vdW": [-0.44, 0.43, 9.6, 10.3, 10.7], "RPBE": [-0.42, 0.42, 9.8, 10.4, 10.8], "bonds_at_the_saddle": "C–H 1.62 Å", "log10_prefactor": 14.1}, {"step": "HCO* → CO* + H*", "times": "1/3", "rev-vdW-DF2": [-0.12, 0.67, 7.5, 8.6, 9.4], "r²SCAN+rVV10": [-0.16, 0.69, 7.3, 8.4, 9.2], "optB88-vdW": [-0.1, 0.7, 7.2, 8.3, 9.2], "RPBE": [-0.27, 0.53, 9.0, 9.8, 10.4], "bonds_at_the_saddle": "C–H 1.42 Å", "log10_prefactor": 14.5}, {"step": "CO* + O* → CO2*", "times": "1/2", "rev-vdW-DF2": [1.47, 1.74, -5.9, -2.7, -0.4], "r²SCAN+rVV10": [1.56, 1.86, -7.2, -3.8, -1.3], "optB88-vdW": [1.51, 1.76, -6.1, -2.8, -0.5], "RPBE": [1.58, 1.77, -6.2, -2.9, -0.6], "bonds_at_the_saddle": "C–O 1.66 Å", "log10_prefactor": 12.6}, {"step": "CO2* → CO2(g)", "times": "1/2", "rev-vdW-DF2": [1.55, 1.55, 0.1, 3.0, 5.0], "r²SCAN+rVV10": [1.77, 1.77, -2.2, 1.0, 3.3], "optB88-vdW": [1.54, 1.54, 0.2, 3.1, 5.1], "RPBE": [0.58, 0.58, 10.5, 11.6, 12.3], "log10_prefactor": 16.7}, {"step": "H2O* → H2O(g)", "times": "1/6", "rev-vdW-DF2": [0.68, 0.68, 8.4, 9.4, 10.2], "r²SCAN+rVV10": [0.79, 0.79, 7.2, 8.5, 9.3], "optB88-vdW": [0.69, 0.69, 8.3, 9.4, 10.1], "RPBE": [0.29, 0.29, 12.5, 12.9, 13.1], "log10_prefactor": 15.4}, {"step": "F* + H* → HF*", "times": "4", "rev-vdW-DF2": [1.68, 1.78, -4.8, -1.6, 0.7], "r²SCAN+rVV10": [1.88, 1.99, -7.1, -3.4, -0.9], "optB88-vdW": [1.73, 1.84, -5.5, -2.2, 0.2], "RPBE": [1.46, 1.62, -3.2, -0.2, 1.9], "bonds_at_the_saddle": "F–H 1.16 Å", "log10_prefactor": 14.1}, {"step": "HF* → HF(g)", "times": "4", "rev-vdW-DF2": [0.32, 0.32, 10.9, 11.4, 11.7], "r²SCAN+rVV10": [0.41, 0.41, 9.9, 10.6, 11.0], "optB88-vdW": [0.32, 0.32, 10.8, 11.3, 11.6], "RPBE": [0.05, 0.05, 13.0, 13.1, 13.1], "log10_prefactor": 14.2}]}]}, "competing_reactions": {"fastest_steps_of_each_reactant_and_ligand": {"MoOF4*": [{"step": "MoOF4* → MoOF3* + F*, with no saddle by assumption", "values": "as above"}, {"step": "MoOF4* → MoF4* + O*", "rev-vdW-DF2": [-0.93, 0.13, 11.3, 11.6, 11.8], "r²SCAN+rVV10": [-0.98, 0.12, 11.4, 11.6, 11.8], "optB88-vdW": [-0.93, 0.12, 11.5, 11.7, 11.8], "RPBE": [-0.93, 0.1, 11.7, 11.9, 12.0], "bonds_at_the_saddle": "Mo–O 2.60 Å", "log10_prefactor": 12.7}, {"step": "MoOF4* → MoOF3* + F*", "rev-vdW-DF2": [-0.59, 0.18, 10.6, 10.9, 11.2], "r²SCAN+rVV10": [-0.57, 0.09, 11.5, 11.7, 11.8], "optB88-vdW": [-0.61, 0.17, 10.7, 11.0, 11.2], "RPBE": [-0.79, 0.37, 8.5, 9.2, 9.7], "bonds_at_the_saddle": "Mo–F 2.42 Å", "log10_prefactor": 12.5}, {"step": "MoOF4* → MoOF4(g)", "rev-vdW-DF2": [3.61, 3.61, -20.1, -13.5, -8.9], "r²SCAN+rVV10": [4.19, 4.19, -26.3, -18.6, -13.3], "optB88-vdW": [3.7, 3.7, -21.1, -14.4, -9.7], "RPBE": [2.01, 2.01, -3.1, 0.5, 3.0], "log10_prefactor": 18.2}], "CH3CH(CH3)OH*": [{"step": "CH3CH(CH3)OH* → CH3CH(CH3)O* + H*", "values": "as above"}, {"step": "CH3CH(CH3)OH* → CH3CH(CH3)OH(g)", "rev-vdW-DF2": [1.03, 1.03, 6.5, 8.3, 9.5], "r²SCAN+rVV10": [1.19, 1.19, 4.8, 6.8, 8.2], "optB88-vdW": [1.08, 1.08, 5.9, 7.8, 9.1], "RPBE": [0.13, 0.13, 13.0, 13.1, 13.1], "log10_prefactor": 17.3}, {"step": "CH3CH(CH3)OH* → CH3CH(CH2)OH* + H*", "rev-vdW-DF2": [-0.52, 0.69, 6.6, 7.6, 8.3], "r²SCAN+rVV10": [-0.64, 0.69, 6.6, 7.6, 8.3], "optB88-vdW": [-0.44, 0.77, 5.8, 6.9, 7.7], "RPBE": [-0.16, 0.97, 3.6, 5.1, 6.2], "bonds_at_the_saddle": "C–H 1.54 Å", "log10_prefactor": 13.7}]}, "the_precursor_alone": {"about": "One dose and purge of the precursor on the clean face at 400 °C, in rev-vdW-DF2's simulation.", "gases_given_off_less_taken_up_per_nm2": {"MoOF4(g)": -6.8, "MoF5(g)": 2.8, "MoO2F2(g)": 0.8, "MoOF3(g)": 0.39, "MoF4(g)": 0.15}, "left_on_each_nm2": {"F*": 9.5, "O*": 4.8}, "doubt": "For its gases to leave at 400 °C, the model's crowding has to weaken their binding: MoF5's by at least 1.3 eV, MoO2F2's by at least 1.5 eV and MoOF3's by at least 1.5 eV. On a real face they may stay, or react in another way.", "one_of_its_routes": "MoOF4(g) → 1/5 Mo(s) + 4/5 MoF5(g) + O*", "steps": [{"step": "MoOF4(g) → MoOF4*", "values": "as above"}, {"step": "MoOF4* → MoF4* + O*", "times": "4/5", "values": "as above"}, {"step": "MoOF4* → MoOF3* + F*, with no saddle by assumption", "times": "1/5", "values": "as above"}, {"step": "MoOF3* → MoF3* + O*", "times": "1/5", "rev-vdW-DF2": [-0.43, 0.38, 8.9, 9.6, 10.1], "r²SCAN+rVV10": [-0.48, 0.34, 9.3, 9.9, 10.3], "optB88-vdW": [-0.42, 0.37, 9.0, 9.6, 10.1], "RPBE": [-0.37, 0.45, 8.1, 8.9, 9.5], "bonds_at_the_saddle": "Mo–O 2.86 Å", "log10_prefactor": 12.9}, {"step": "MoF3* → MoF2* + F*", "times": "1/5", "rev-vdW-DF2": [-0.44, 0.35, 9.0, 9.7, 10.1], "r²SCAN+rVV10": [-0.51, 0.34, 9.2, 9.8, 10.2], "optB88-vdW": [-0.47, 0.33, 9.2, 9.8, 10.3], "RPBE": [-0.25, 0.53, 7.1, 8.1, 8.8], "bonds_at_the_saddle": "Mo–F 2.26 Å", "log10_prefactor": 12.8}, {"step": "MoF2* → MoF* + F*", "times": "1/5", "rev-vdW-DF2": [0.3, 0.93, 4.0, 5.7, 6.9], "r²SCAN+rVV10": [0.25, 0.94, 3.9, 5.6, 6.8], "optB88-vdW": [0.3, 0.93, 4.0, 5.7, 7.0], "RPBE": [0.15, 0.79, 5.5, 6.9, 8.0], "bonds_at_the_saddle": "Mo–F 2.29 Å", "log10_prefactor": 13.9}, {"step": "MoF* → Mo* + F*", "times": "1/5", "values": "as above"}, {"step": "MoF4* + F* → MoF5*, with no saddle by assumption", "times": "4/5", "note": "Many starts of MoF5* fell apart as they relaxed on the learned potential PET-MAD, so the simulation lets it split and rejoin with no saddle, beside any path that has one. DFT didn't test that.", "reaction_energy_eV": {"rev-vdW-DF2": 0.63, "r²SCAN+rVV10": 0.6, "optB88-vdW": 0.64, "RPBE": 0.44}}, {"step": "MoF5* → MoF5(g)", "times": "4/5", "rev-vdW-DF2": [4.0, 4.0, -23.3, -16.0, -11.0], "r²SCAN+rVV10": [4.52, 4.52, -28.8, -20.6, -14.8], "optB88-vdW": [4.08, 4.08, -24.1, -16.7, -11.6], "RPBE": [2.62, 2.62, -8.6, -3.9, -0.6], "log10_prefactor": 19.2}, {"step": "Mo* → Mo(s)", "times": "1/5", "values": "as above"}]}, "by_thermodynamics": {"about": "Each reactant's most favourable overall reaction by itself or with the film, whatever its rate, among the calculated solids and this network's gases, by rev-vdW-DF2's free energy at 300 °C.", "MoOF4": "none", "CH3CH(CH3)OH": {"reaction": "13/2 Mo(s) + CH3CH(CH3)OH(g) → 3 Mo2C(s) + 1/2 MoO2(s) + 4 H2(g)", "electronic energy, and free energy at 200, 300 and 400 °C with each gas at 1 bar, in eV": {"rev-vdW-DF2": [-1.43, -3.79, -4.09, -4.41], "r²SCAN+rVV10": [-0.98, -3.34, -3.64, -3.96], "optB88-vdW": [-1.47, -3.83, -4.13, -4.45], "RPBE": [-0.16, -2.52, -2.82, -3.14]}, "agreement": "The functionals agree on the sign at 300 °C, where they differ by up to 1.31 eV, or 36% of its mean size."}}, "decomposition_in_the_gas": {"method": "Single points in Gaussian bases in our DFT code, on PBE0-D3(BJ) structures, for the single steps that a search with the learned potential OrbMol-v2 found likeliest. Saddles have transition-state theory's rates, and bonds that break without one a ceiling, from rejoining at every collision. The rates are for 10 Pa of the vapour in 100 Pa of N2, and are forward ones alone, so less is lost where the products rejoin. Surfaces, chains and routes of several steps aren't counted, and can be far faster. Against 5 measured rates of silanes' and aluminium alkyls' eliminations at high pressure, the rates were off by a mean factor of 18.1 in ωB97M-V, 19.8 in PBE0-D3(BJ) and 86.0 in r²SCAN-D4. As free-energy barriers, in ωB97M-V, 8 differences between them of over 0.2 eV (0.68 on average) were 29% off, and 100% had the right sign. So ωB97M-V missed our pass mark (tenfold, with differences under 50% off and 85% right in sign). No transition metal's rate was checked, nor the slowing at low pressure. These rates aren't in the simulation.", "MoOF4": {"fastest_at_400_°C": "MoOF4 → MoOF3 + F", "log10 of a ceiling on the calculated channels' forward rate per second at 200, 300 and 400 °C": {"ωB97M-V": [-27.2, -19.4, -14.2], "PBE0-D3(BJ)": [-27.4, -19.6, -14.3], "r²SCAN-D4": [-32.3, -23.6, -17.5], "ωB97M(2)": [-28.7, -20.7, -15.2], "CCSD(T)": [-27.8, -19.9, -14.6]}}, "CH3CH(CH3)OH": {"fastest_at_400_°C": "CH3CH(CH3)OH → CH3CHCH2 + H2O", "log10 of the calculated channels' forward rate per second at 200, 300 and 400 °C": {"ωB97M-V": [-16.1, -10.9, -7.3], "PBE0-D3(BJ)": [-15.7, -10.5, -6.9], "r²SCAN-D4": [-14.0, -9.2, -5.6], "ωB97M(2)": [-16.6, -11.3, -7.6], "CCSD(T)": [-16.9, -11.6, -7.8]}}}}, "simulated_growth": {"about": "Simulated every 25 °C. Growth is the metal's atoms a nm² in the last cycle, and counts from 0.15. It's unlimited, as in chemical vapour deposition, if it's over 30 or if a dose of the precursor by itself still deposits over a quarter as much after 200 to 1,900 s of it, on the shared steps, which lack any traps or routes that this cycle's add. That deposit may then still be changing, by tenfold or more. What one reactant deposits otherwise is named at about that share, and etching is a net loss of the metal. Such rates assume an endless supply of gas. Self-limited growth needn't be saturated, since the cycle may clear the residues that stop a reactant by itself. A window is where growth is self-limited, the metal's share of the deposit is within 9 at.% of the film's, the precursor doesn't go on depositing with its residues, and no foreign solid is named. One is named only if it's favoured at the end of every dose (in unlimited growth, of the precursor's), among the elements and the incomplete set of compounds, nearly all binary, that were calculated. The face also has to hold over one atom a nm² of each of its foreign elements, even if only in whole ligands, so a solid may be favoured within a window too. Of several, the one that gains most for each of its atoms is named, though another may be more stable. Where the cycles swing, and no solid passes that test in all of them, one that passes it in over half of them is named. All four functionals put every checked deposition from a halide, a carbonyl or RuO4 too far uphill, by about half of its enthalpy's mean size, so a lack of growth, or etching, may be false even where they agree.", "doubt": "Up to 400 °C the film is etched as MoF4 in only some functionals (400 °C in RPBE), so that may be their error. Near or below the simulated amounts of O*, DFT's layers rebuild the face or react, so their saturation is unsure, and a real face may go on reacting.", "rev-vdW-DF2": {"outcomes": {"50 °C": "no growth of Mo", "75 to 650 °C": "no growth of Mo, with solid MoO2 favoured"}, "°C": [100, 150, 200, 250, 300, 350, 400], "Mo in a cycle": [0, 0, 0, 0, 0, 0, 0], "Mo from the precursor alone": [0, 0, 0, 0, 0, 0, 0], "at_400_°C_where_the_cycles_give_no_growth": {"left_on_each_nm2": {"F*": 9.5, "O*": 4.8}}}, "r²SCAN+rVV10": {"outcomes": {"50 °C": "no growth of Mo", "75 to 400 °C": "no growth of Mo, with solid MoF3 favoured", "425 to 650 °C": "no growth of Mo, with solid MoO2 favoured"}, "°C": [100, 150, 200, 250, 300, 350, 400], "Mo in a cycle": [0, 0, 0, 0, 0, 0, 0], "Mo from the precursor alone": [0, 0, 0, 0, 0, 0, 0], "at_400_°C_where_the_cycles_give_no_growth": {"left_on_each_nm2": {"F*": 11, "O*": 4.2}}}, "optB88-vdW": {"outcomes": {"50 to 625 °C": "no growth of Mo, with solid MoO2 favoured", "650 °C": "no growth of Mo, with solid C favoured"}, "°C": [100, 150, 200, 250, 300, 350, 400], "Mo in a cycle": [0, 0, 0, 0, 0, 0, 0], "Mo from the precursor alone": [0, 0, 0, 0, 0, 0, 0], "at_400_°C_where_the_cycles_give_no_growth": {"left_on_each_nm2": {"F*": 11, "O*": 3.6}}}, "RPBE": {"outcomes": {"50 to 225 °C": "no growth of Mo", "250 to 350 °C": "no growth of Mo, with solid MoF3 favoured", "375 °C": "no growth of Mo", "400 to 475 °C": "etching", "500 to 550 °C": "etching, with solid Mo2C favoured", "575 to 650 °C": "etching"}, "°C": [100, 150, 200, 250, 300, 350, 400], "Mo in a cycle": [0, 0, 0, 0, 0, 0, -0.81], "Mo from the precursor alone": [0, 0, 0, 0, 0, 0, 0], "still_changing_in_the_last_cycle": "550 °C", "at_375_°C_where_the_cycles_give_no_growth": {"left_on_each_nm2": {"F*": 11, "O*": 2.8}}}, "rev-vdW-DF2, if every adsorbate crowds every other": {"50 °C": "no growth of Mo", "75 to 650 °C": "no growth of Mo, with solid MoO2 favoured"}, "rev-vdW-DF2, if a metal atom can join or leave the film with one halogen, as at a kink": {"50 °C": "no growth of Mo", "75 to 500 °C": "no growth of Mo, with solid MoO2 favoured", "525 °C": "self-limited growth, with solid MoC favoured", "550 to 600 °C": "no growth of Mo, with solid C favoured", "625 to 650 °C": "self-limited growth, with solid MoC favoured"}}, "one_simulated_cycle": {"about": "Cycle 100 of rev-vdW-DF2's simulation at 400 °C, on each nm². Only the largest amounts are given.", "doses": [{"dose": "MoOF4", "gases_given_off_less_taken_up": {}, "left_after_its_purge": {"F*": 9.5, "O*": 4.8}}, {"dose": "CH3CH(CH3)OH", "gases_given_off_less_taken_up": {}, "left_after_its_purge": {"F*": 9.5, "O*": 4.8}}]}, "simulated_window_up_to_400_°C": {"rev-vdW-DF2": "none", "r²SCAN+rVV10": "none", "optB88-vdW": "none", "RPBE": "none", "agreement": "No functional has one.", "rev-vdW-DF2, if every adsorbate crowds every other": "none", "rev-vdW-DF2, if a metal atom can join or leave the film with one halogen, as at a kink": "none"}}